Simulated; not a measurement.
{"formula": "La5MnOs3O16", "space_group": "P-1", "property": "Mössbauer parameters", "of": {"nucleus": "189Os"}, "method": {"name": "r²SCAN", "program": "dft", "known_error": "These runs use the DFT code's usual PAW data, as the ground state did."}, "notes": ["Those differ slightly, which adds to the error of any difference between the runs, and can by itself fail a check.", "The parameters are for atoms at rest. Velocities are for the γ ray of 36.2 keV. They are calculated without the U, on the structure and in the magnetic order that r²SCAN+U gave. The coupling is eQVzz, for the ground level's tabulated quadrupole moment Q of +860 mb (Stone, IAEA, INDC(NDS)-0833, 2021). A site's number counts its element's sites in the structure's order.", "The hyperfine field rests on the calculated magnetic order, leaves out its orbital and dipolar parts, which can be as large, and isn't given as a value. It has hardly been tested at this nucleus, and may be several times off.", "The isomer shift is against a source of ¹⁸⁹Ir, from the density at the nucleus by a straight line that is fitted to the measured shifts of 5 sites. So few sites, none of them in an alloy, make the known error itself unsure, and three of them are complex ions, which we calculated in salts of our own choice. We haven't compared this nucleus's calculated couplings with measured ones.", "Spin–orbit coupling is left out, which can move the gradients at and beside Os. In our tests it moved some heavy elements' by next to nothing, and Bi's in Bi₂Se₃ by over half.", "The gradients are those of the magnetic state, whose order, uneven filling of the orbitals or slight distortion can give a site a gradient or an asymmetry that the structure's symmetry forbids.", "The gradient at Os depends on how its open d shell is filled, which spin–orbit coupling, left out here, can change. In our tests on four salts of Fe with nearly degenerate d orbitals, the splittings were mostly 1.6 to 3 times too large.", "The remaining notes are on the crystal's structure and ground state.", "With spin–orbit coupling a gap in r²SCAN+U is usually too narrow, so it needn't be nearer the real one than the gap without.", "The magnetic orders were compared without spin–orbit coupling, which is strong on Os, and can change which is lowest.", "r²SCAN+U can choose the wrong magnetic order, or give one to a crystal that really has none."], "caution": "The crystal's structure or ground state is in some doubt; see the notes after the results.", "values": {"sites": {"Os1": {"isomer_shift_mm_per_s": -0.01, "quadrupole_coupling_mm_per_s": -10.7, "Vzz_1e21_V_per_m2": -15.0, "asymmetry": 0.2, "Vzz_axis": "towards a neighbouring O", "contact_hyperfine_field_T": null}, "Os2": {"isomer_shift_mm_per_s": -0.36, "quadrupole_coupling_mm_per_s": -15.41, "Vzz_1e21_V_per_m2": -21.6, "asymmetry": 0.52, "Vzz_axis": "towards a neighbouring O", "contact_hyperfine_field_T": null}}, "mean_isomer_shift_mm_per_s": -0.24}, "structure": {"cell": {"a": 5.665, "b": 5.672, "c": 10.17, "alpha": 93.97, "beta": 93.65, "gamma": 90.82}, "sites": [["La", "1a", 0, 0, 0], ["La", "2i", 0.0312, 0.5043, 0.7078], ["La", "2i", 0.4911, 0.972, 0.296], ["Mn", "1h", 0.5, 0.5, 0.5], ["Os", "1b", 0, 0, 0.5], ["Os", "2i", 0.4476, 0.4462, 0.1074], ["O", "2i", 0.0771, 0.0763, 0.6877], ["O", "2i", 0.1782, 0.2912, 0.4665], ["O", "2i", 0.2137, 0.6897, 0.1309], ["O", "2i", 0.2303, 0.2234, 0.1751], ["O", "2i", 0.2962, 0.8179, 0.4953], ["O", "2i", 0.3014, 0.779, 0.8688], ["O", "2i", 0.3165, 0.3087, 0.9317], ["O", "2i", 0.4607, 0.4604, 0.7032]], "relaxed_in": "r²SCAN+U (U = 1.7 eV on Mn)", "starting_structure": "a calculated one from the Materials Project"}, "ground_state": {"method": "r²SCAN+U", "program": "dft", "energy_above_hull_meV_per_atom": 0, "magnetic_order": "antiferromagnetic"}, "notes_on_the_results": {"notes": ["At Os1 the calculation gives a contact hyperfine field of size 114.3 T.", "At Os2 the calculation gives a contact hyperfine field of size 48.7 T.", "By Löwdin's projections in the DFT code, Os1's d orbitals hold 5.77 electrons, and dxy + dx²−y² − (dxz + dyz)/2 − dz² is 0.00, with z along the axis of Vzz; Os2's d orbitals hold 5.81 electrons, and dxy + dx²−y² − (dxz + dyz)/2 − dz² is −0.08, with z along the axis of Vzz. These counts move charge from anions to cations, so they compare only between sites with like neighbours, and to about 0.03 electron. A positive imbalance makes Vzz more positive, but uneven p orbitals, which aren't counted, often outweigh it.", "The remaining notes are on the crystal's structure and ground state.", "The ground state's band edges weren't searched for again with spin–orbit coupling, so its gap with that may be too wide.", "The crystal has moments on Os, which has no U, and in our tests on such compounds the gap in r²SCAN+U was typically a third of HSE06's."]}, "run_times": {"this_property": ["r²SCAN single point with electric field gradients (50 atoms, 64 k-points, spin-polarised): 3.0 min on 16 vCPUs (Intel Xeon).", "r²SCAN single point, 2 runs (50 atoms, spin-polarised): 29 s (16 k-points) and 51 s (64 k-points) on 16 vCPUs (AMD EPYC).", "r²SCAN single point (50 atoms, 64 k-points, spin-polarised): 2.6 min on 16 vCPUs (AMD EPYC).", "Together these used 1.8 vCPU-hours."]}}